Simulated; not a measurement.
{"formula": "Os3H2C8O8S2", "space_group": "C2/c", "property": "orbital make-up of the electronic states", "method": {"name": "r²SCAN+rVV10, with Löwdin's projections of the states", "program": "our DFT code", "known_error": "In our tests on 61 crystals, our DFT code and VASP agreed within 0.05 eV on a centre and 1 point on a share nine times in ten, but another choice of orbitals often changes a share by 10 to 60% of itself, and typically moves a centre by 0.1 eV, or by 0.3 for an early metal's d and 0.7 for a metal's p."}, "notes": ["Our DFT code projects the states on free atoms' orbitals, made orthogonal by Löwdin's method, and our own script averages over energy, so counts and shares are approximate.", "A shell's centre is the mean energy of the middle 80% of its filled states, over all its element's atoms, and its marks are the means around their 10% and 90% points. Its count includes its share of the bonds, so a formally empty shell has one too.", "What a shell has below the lowest energy that is counted, as in the 2s bands of N, O and F, is left out, so its count can be short.", "Energies are from the valence-band top, and states are counted down to −12 eV. A shell may have gaps between its marks, so its centre is a mean and needn't be a level. Weight in a distant band can pull a mark far out, and the centre too.", "The shares of the highest filled and the lowest empty state are means over any states that are degenerate with them. Those within 0.3 eV can differ, since a flatter band nearby can outweigh that state.", "The rest of the states lies in shells that aren't named, such as most elements' outer s, or in no orbital, as between the atoms. Most metals' empty p shells aren't projected on, so their neighbours' counts and shares take in part of that weight.", "These states are calculated without spin–orbit coupling, which would split Os 5d.", "The remaining notes are on the crystal's structure and ground state.", "In a crystal of molecules, the gap in r²SCAN+rVV10 was typically 35 to 45% narrower than by G₀W₀ in our tests.", "With spin–orbit coupling a gap in r²SCAN+rVV10 is usually too narrow, so it needn't be nearer the real one than the gap without."], "caution": "The crystal's structure or ground state is in some doubt; see the notes after the results.", "values": {"filled_shells": {"Os 5d": {"electrons_per_atom": 6.7, "centre_eV": -2.91, "lower_mark_eV": -7.6, "upper_mark_eV": -0.2}, "H 1s": {"electrons_per_atom": 1.1, "centre_eV": -3.55, "lower_mark_eV": -6.1, "upper_mark_eV": -1.8}, "C 2p": {"electrons_per_atom": 2.1, "centre_eV": -5.96, "lower_mark_eV": -8.0, "upper_mark_eV": -3.3}, "O 2p": {"electrons_per_atom": 4.4, "centre_eV": -5.93, "lower_mark_eV": -8.4, "upper_mark_eV": -2.8}, "S 3p": {"electrons_per_atom": 4.5, "centre_eV": -1.93, "lower_mark_eV": -4.5, "upper_mark_eV": -0.3}}, "shares_within_0.3_eV_of_the_valence_band_top_percent": {"Os 5d": 56, "S 3p": 17, "O 2p": 14, "C 2p": 8, "H 1s": 1, "the rest": 4}, "shares_within_0.3_eV_of_the_conduction_band_bottom_percent": {"Os 5d": 31, "C 2p": 24, "S 3p": 16, "O 2p": 11, "H 1s": 1, "the rest": 18}, "shares_of_the_highest_filled_state_percent": {"Os 5d": 54, "O 2p": 15, "S 3p": 14, "C 2p": 8, "H 1s": 4, "the rest": 5}, "shares_of_the_lowest_empty_state_percent": {"C 2p": 29, "Os 5d": 26, "S 3p": 14, "O 2p": 13, "H 1s": 1, "the rest": 17}}, "structure": {"cell": {"a": 11.9, "b": 11.993, "c": 10.962, "beta": 116.51}, "sites": [["Os", "4e", 0, 0.1558, 0.25], ["Os", "8f", 0.125, 0.3316, 0.1915], ["H", "8f", 0.1163, 0.1665, 0.1936], ["C", "8f", 0.0927, 0.0489, 0.3813], ["C", "8f", 0.1263, 0.3157, 0.0184], ["C", "8f", 0.1293, 0.4878, 0.186], ["C", "8f", 0.1953, 0.1719, 0.7142], ["O", "8f", 0.0885, 0.165, 0.6582], ["O", "8f", 0.1286, 0.3076, 0.9158], ["O", "8f", 0.1297, 0.4169, 0.6835], ["O", "8f", 0.1519, 0.0164, 0.962], ["S", "8f", 0.1019, 0.3138, 0.3997]], "relaxed_in": "r²SCAN+rVV10", "starting_structure": "a measured one from the Crystallography Open Database"}, "ground_state": {"method": "r²SCAN+rVV10", "program": "our DFT code", "energy_above_hull_meV_per_atom": 188, "magnetic_order": "none"}, "notes_on_the_results": {"notes": ["The remaining notes are on the crystal's structure and ground state.", "Its volume ends 7% smaller than in the measured structure from which it began. The calculation leaves out thermal and zero-point expansion.", "The ground state's band edges weren't searched for again with spin–orbit coupling, so its gap with that may be too wide."]}, "run_times": {"this_property": ["Our DFT code, r²SCAN+rVV10 single point with density of states (46 atoms, 48 k-points, 294-point k-mesh for the density of states): 2.7 min on 16 vCPUs (Intel Xeon)."]}}